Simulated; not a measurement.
{"step": "the O vacancy + H₂ → 2 H on its cations", "site": "a vacancy of O", "place": "1.9 Å into the amorphous Al₂O₃ from interface 1, amorphous ZrO₂ under amorphous Al₂O₃", "stack": "amorphous ZrO₂ on amorphous Al₂O₃", "series": ["the reactions of one O vacancy (at O228, a vacancy of O) in a stack of amorphous ZrO₂ on amorphous Al₂O₃, by the reagent", "the step the O vacancy + H₂ → 2 H on its cations, at the O vacancy of amorphous Al₂O₃ in a stack of amorphous ZrO₂ on amorphous Al₂O₃, by its depth at interface 1, amorphous ZrO₂ under amorphous Al₂O₃", "the O vacancy + H₂ → 2 H on its cations, at the vacancy that O228 leaves in a stack of amorphous HfO₂ on amorphous Al₂O₃, and in stacks made from the same glass, by the share of Zr among Hf and Zr"], "model": "The clean cell has 250 atoms and is 11.0 × 11.0 Å in the plane. It repeats 12 Å of amorphous ZrO₂ and 11 Å of amorphous Al₂O₃, with no vacuum. The periodic stack has 12 Å of amorphous ZrO₂ and 11 Å of amorphous Al₂O₃, with two abrupt interfaces and no hydrogen. Both glasses were melted and quenched together, with walls to keep their cations from mixing, on the learned potential NEP89, and then annealed on the learned potential PET-MAD, while a restraint kept the layers from polarising along the normal. This one was chosen from 8 that r²SCAN relaxed, by their energies, gaps, built-in fields and odd coordinations. It was made with Hf, of which Zr then replaced all. r²SCAN aged it by keeping whichever of 294 local disturbances lowered it, and relaxed its atoms and its period at a fixed area. The glass rearranged a little on that replacement, with atoms moving by up to 1.3 Å. It is one model of many possible local structures.", "method": "Plane-wave PAW DFT in our DFT code, with waves that fade out about a cutoff of 510 eV and end at 561, the one k-point (¼, ¼, ¼) and 0.01 eV of Gaussian smearing. A model of springs sketched routes for this step, with its possible partners and the sides from which they meet. A learned potential followed those, and proposed 2 routes. The meta-GGA r²SCAN took a single point at each one's top, and relaxed the ends of the lowest 1, with all atoms free in a fixed lattice. It ran a climbing-image nudged elastic band of five inner images on 1 of them. The screened hybrid HSE06 then relaxed that route's ends and band again. The values in the double range-separated hybrid HISS are single points on HSE06's structures. The values in r²SCAN+rVV10 and the GGA RPBE are single points on r²SCAN's structures. The periodic images of each stage's fitted dipole are removed by this study's own model of layered dielectrics. Every functional's start, top and end were solved with a search for lower electronic states. This is one step at one site of one model, and another mechanism can be lower. The energies have no vibrations, tunnelling or temperature.", "known_errors": "Against 10 measured activation energies of H₂'s reaction with dangling bonds and of the H's loss, with zero-point terms, HSE06 was 0.35 eV off on average (16% of their size). That missed our marks, but beat predicting no change between like cases. The others' mean misses were: HISS 0.36 eV (17%), r²SCAN 0.39 eV (18%). At the Si and Ge of a channel, its barriers counted from H₂ in the gas were on average 0.33 eV too low (21%), and its energies to free an H atom 0.48 eV too high (18%). Some of the measured barriers count from H₂ dissolved in the oxide, which could move that first error by 0.1 eV (6%) either way. Those are all in Si, SiGe, SiC or SiO₂, and no other material's, passivant's or step's energy was checked. In 162 cases drawn at random, a wider search from another seed found a top over 0.1 eV lower in r²SCAN for 11, by up to 1.05 eV (65% of its barrier). In 124 cases, VASP's r²SCAN barrier on the same structures differed by 0.01 eV on average (0.9%). A site alone was relaxed once from the clean stack's structure, with no search for lower forms. ", "conventions": "The reaction energy is the end's less the start's. Each is this route's own local minimum, with the reactants or the products side by side, and their lowest form can lie well under it. Atoms keep their numbers in the clean stack, but for added ones and the site's own H, which follow those, and z runs across the layers. Each near atom is given in one periodic image, so a bond may cross the cell's edge. An IAO charge is an atom's charge in our DFT code's intrinsic atomic orbitals.", "bonds_in_HSE06": {"broken": ["H251–H252"], "formed": ["Al124–H252", "Al131–H251", "Al140–H251", "Al140–H252"]}, "barrier_eV": {"HSE06": 1.21, "HISS": 1.29, "r²SCAN": 1.11, "r²SCAN+rVV10": 1.11, "RPBE": 1.23}, "reverse_barrier_eV": {"HSE06": 2.4, "HISS": 2.63, "r²SCAN": 2.4, "r²SCAN+rVV10": 2.37, "RPBE": 2.25}, "reaction_energy_eV": {"HSE06": -1.19, "HISS": -1.34, "r²SCAN": -1.29, "r²SCAN+rVV10": -1.26, "RPBE": -1.02}, "agreement_of_the_functionals": {"spread_of_the_barrier": "0.18 eV, or 15% of HSE06's barrier", "all_give_the_reaction_energy_one_sign": true}, "paths": {"HSE06": {"distance_along_it_angstrom": [0.0, 0.71, 1.44, 2.12, 2.78, 3.47, 4.02], "uncorrected_energy_eV": [0.0, 0.17, 0.7, 1.21, -0.06, -1.04, -1.19], "lengths_angstrom": {"Al124–H252": [4.07, 3.48, 2.92, 2.39, 1.93, 1.71, 1.71], "Al131–H251": [2.48, 2.35, 2.05, 1.78, 1.65, 1.65, 1.68], "Al140–H251": [2.69, 2.64, 2.5, 2.4, 2.45, 2.15, 1.84], "Al140–H252": [2.46, 2.18, 1.98, 1.8, 1.68, 1.68, 1.71], "H251–H252": [0.75, 0.75, 0.78, 1.0, 1.68, 2.13, 2.13]}}, "r²SCAN": {"distance_along_it_angstrom": [0.0, 0.68, 1.31, 2.05, 2.84, 3.52, 4.01], "uncorrected_energy_eV": [0.0, 0.13, 0.55, 1.11, -0.43, -1.17, -1.29], "lengths_angstrom": {"Al124–H252": [4.08, 3.52, 3.04, 2.46, 1.91, 1.72, 1.71], "Al131–H251": [2.48, 2.39, 2.12, 1.8, 1.66, 1.65, 1.68], "Al140–H251": [2.73, 2.67, 2.53, 2.43, 2.5, 2.12, 1.84], "Al140–H252": [2.48, 2.18, 2.0, 1.79, 1.67, 1.68, 1.71], "H251–H252": [0.75, 0.75, 0.77, 1.01, 1.83, 2.16, 2.12]}}}, "hydrogen's_vibrations_in_r²SCAN": {"moving_atoms_with_all_others_held": ["H251", "H252"], "harmonic_modes_per_cm": {"start": [332, 414, 484, 544, 650, 4308], "top": ["923i", 714, 1038, 1166, 1466, 2027], "end": [791, 964, 1047, 1260, 1578, 1909]}, "zero_point_energy_to_add_eV": {"barrier": {"H": -0.02, "D": -0.014}, "reverse_barrier": {"H": -0.071, "D": -0.05}, "reaction_energy": {"H": 0.051, "D": 0.036}}}, "rates": {"about": "Estimates as (kT/h) exp(−barrier/kT), with any zero-point term above, and with no entropy or tunnelling. They are for atoms that already lie as at that end, so the supply of a reactant isn't in them. A barrier under 0.15 eV has none, nor has a path with no top between its ends, or an end that is held or that lies over a dip. The isotope ratio is from the harmonic partition functions of the modes above. An error of 0.1 eV is a factor of 18 at 125 °C, and of 6 at 400 °C.", "forward at 125 °C": {"log10_per_second": {"HSE06": -2.1, "HISS": -3.2, "r²SCAN": -0.9, "r²SCAN+rVV10": -0.9, "RPBE": -2.4}, "spread_in_decades": 2.3, "rate_over_that_with_D_for_every_moving_H": 2.1}, "forward at 400 °C": {"log10_per_second": {"HSE06": 4.2, "HISS": 3.6, "r²SCAN": 5.0, "r²SCAN+rVV10": 5.0, "RPBE": 4.1}, "spread_in_decades": 1.4, "rate_over_that_with_D_for_every_moving_H": 2.0}, "reverse at 125 °C": {"log10_per_second": {"HSE06": -16.6, "HISS": -19.5, "r²SCAN": -16.6, "r²SCAN+rVV10": -16.2, "RPBE": -14.7}, "spread_in_decades": 4.8, "rate_over_that_with_D_for_every_moving_H": 1.9}, "reverse at 400 °C": {"log10_per_second": {"HSE06": -4.3, "HISS": -6.0, "r²SCAN": -4.3, "r²SCAN+rVV10": -4.1, "RPBE": -3.2}, "spread_in_decades": 2.8, "rate_over_that_with_D_for_every_moving_H": 1.6}}, "electrons_in_HSE06": {"gap of amorphous ZrO₂, eV": 5.06, "start": {"iao_charges": {"H251": 0.09, "H252": -0.03, "Al140": 1.02, "Al131": 1.0, "Al124": 1.05}, "localised orbitals over the valence edge of amorphous ZrO₂": [{"eV": 1.69, "spin": "both", "filling": 1.0, "largest_shares": {"Al140": 0.22, "Al131": 0.17, "Al124": 0.17, "O88": 0.07}}]}, "top": {"iao_charges": {"H251": -0.13, "H252": -0.03, "Al140": 1.08, "Al131": 1.15, "Al124": 1.01}, "localised orbitals over the valence edge of amorphous ZrO₂": [{"eV": 2.37, "spin": "both", "filling": 1.0, "largest_shares": {"H251": 0.21, "H252": 0.18, "Al124": 0.15, "Al140": 0.13}}]}, "end": {"iao_charges": {"H251": -0.27, "H252": -0.27, "Al140": 1.23, "Al131": 1.12, "Al124": 1.24}, "localised orbitals over the valence edge of amorphous ZrO₂": [{"eV": 0.23, "spin": "both", "filling": 1.0, "largest_shares": {"H251": 0.31, "O116": 0.15, "H252": 0.09, "O82": 0.06}}]}}, "ends_in_HSE06": {"start": [{"atom": "H251", "bonds_angstrom": {"H252": 0.747}}, {"atom": "H252", "bonds_angstrom": {"H251": 0.747}}, {"atom": "Al140", "bonds_angstrom": {"O116": 1.749, "O78": 1.831, "O63": 1.908}, "bond_angles_degrees": [86.9, 107.6, 127.5]}, {"atom": "Al131", "bonds_angstrom": {"O82": 1.736, "O88": 1.773, "O247": 1.784}, "bond_angles_degrees": [105.5, 106.5, 110.9]}, {"atom": "Al124", "bonds_angstrom": {"O220": 1.786, "O176": 1.944, "O88": 1.953, "O232": 1.958}, "bond_angles_degrees": [82.1, 84.8, 97.2, 97.9, 147.7, 164.9]}], "end": [{"atom": "H251", "bonds_angstrom": {"Al131": 1.677, "Al140": 1.836}, "bond_angles_degrees": [112.0]}, {"atom": "H252", "bonds_angstrom": {"Al124": 1.709, "Al140": 1.712}, "bond_angles_degrees": [150.4]}, {"atom": "Al140", "bonds_angstrom": {"H252": 1.712, "O116": 1.732, "O78": 1.812, "H251": 1.836, "O63": 1.918}}, {"atom": "Al131", "bonds_angstrom": {"H251": 1.677, "O82": 1.734, "O247": 1.79, "O88": 1.798}, "bond_angles_degrees": [96.0, 104.4, 105.0, 107.4, 109.6, 132.2]}, {"atom": "Al124", "bonds_angstrom": {"H252": 1.709, "O220": 1.781, "O88": 1.89, "O232": 1.91, "O176": 1.948}}]}, "near_atoms_in_HSE06_angstrom": {"start": {"H252": [-1.46, -0.66, -0.35], "H251": [-1.81, -0.07, -0.66], "Al131": [0.53, 0.55, -1.24], "Al140": [-0.32, 0.46, 1.52], "O244": [0.51, -2.11, -0.69], "Al124": [2.39, 0.35, 0.51], "O78": [-0.63, -1.32, 1.84], "O116": [-1.47, 1.66, 1.01], "O88": [2.26, 0.22, -1.44], "O247": [0.19, 2.3, -1.38], "Al168": [-0.32, -2.72, 0.81], "O82": [-0.27, -0.19, -2.6], "O220": [2.67, -1.39, 0.83], "O191": [0.84, 3.06, 1.29], "O221": [-2.7, 1.65, -1.41], "Zr22": [-0.34, -2.35, -2.52], "Al134": [1.6, 3.09, -0.51], "O63": [-0.08, 0.65, 3.41], "O176": [2.47, 0.97, 2.35], "O232": [3.16, 2.09, 0.07], "Al152": [-1.03, 3.32, 1.57], "Al123": [-3.18, 2.35, 0.19], "O196": [-1.73, -3.57, 0.23], "O208": [-3.81, -1.39, -0.06], "O117": [-2.25, -2.64, -2.16], "Al165": [-0.46, -1.74, 3.61], "Al148": [-3.23, -3.02, -0.71], "O74": [4.2, -1.5, -1.38], "Al155": [4.25, -2.11, 1.47], "O95": [4.88, -0.42, 1.88], "Al158": [4.83, 2.04, -0.74], "Al163": [4.28, 0.94, 2.99]}, "top, those over 0.1 Å from the start": {"H252": [0.0, 0.0, 0.0], "H251": [-0.79, -0.17, -0.58], "Al131": [0.51, 0.62, -1.5], "Al140": [-0.37, 0.47, 1.7], "O82": [-0.19, -0.16, -2.84]}, "end, those over 0.1 Å from the start": {"H252": [0.9, 0.65, 0.74], "H251": [-0.82, -0.18, -0.22], "Al131": [0.36, 0.46, -1.22], "Al140": [-0.58, 0.32, 1.53], "Al124": [2.57, 0.35, 0.52], "O78": [-0.64, -1.45, 1.91], "O88": [2.14, 0.21, -1.31], "Al165": [-0.43, -1.8, 3.69]}}, "run_times": ["r²SCAN relaxation in our DFT code (250 atoms): 46 s on 16 vCPUs (AMD EPYC).", "r²SCAN single point with a search for lower states in our DFT code, 5 runs (249 to 251 atoms): 138 to 630 s each on 16 vCPUs (AMD EPYC, Intel Xeon).", "sketches of the reaction's routes from a model of springs: 4 s on 2 vCPUs (AMD EPYC).", "searches for saddles and their ends with a learned potential, and not DFT (251 atoms): 50 s on one shared H100.", "r²SCAN single point in our DFT code, 2 runs (251 atoms): 84 to 204 s each on 16 vCPUs (Intel Xeon).", "r²SCAN relaxation of a reaction's end in our DFT code, 3 runs (249 to 251 atoms): 132 to 188 s each on 16 vCPUs (AMD EPYC, Intel Xeon).", "r²SCAN elastic band in our DFT code (251 atoms): 1,012 s on 16 vCPUs (Intel Xeon).", "HSE06 relaxation in our DFT code (250 atoms): 357 s on 16 vCPUs (AMD EPYC).", "HSE06 single point with a search for lower states in our DFT code (250 atoms): 613 s on 32 vCPUs (AMD EPYC).", "HSE06 relaxation of a reaction's end in our DFT code (251 atoms): 430 s on 16 vCPUs (AMD EPYC).", "HSE06 relaxation of a reaction's end in our DFT code, 2 runs (249 to 251 atoms): 14 to 18 s each on one H100.", "HSE06 elastic band in our DFT code (251 atoms): 4,929 s on 32 vCPUs (Intel Xeon).", "HSE06 single point with a search for lower states in our DFT code, 4 runs (249 to 251 atoms): 38 to 43 s each on one H100.", "HISS single point with a search for lower states in our DFT code, 4 runs (249 to 251 atoms): 54 to 79 s each on one H100.", "HISS single point with a search for lower states in our DFT code (250 atoms): 638 s on 32 vCPUs (AMD EPYC).", "RPBE single point with a search for lower states in our DFT code, 5 runs (249 to 251 atoms): 74 to 360 s each on 16 vCPUs (AMD EPYC, Intel Xeon).", "r²SCAN+rVV10 single point with a search for lower states in our DFT code, 5 runs (249 to 251 atoms): 115 to 1,358 s each on 16 vCPUs (AMD EPYC, Intel Xeon).", "r²SCAN displacements of hydrogen in our DFT code, 3 runs (251 atoms): 488 to 600 s each on 16 vCPUs (AMD EPYC, AMD EPYC 9755, Intel Xeon)."]}